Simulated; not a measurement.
{"formula": "NaPb2BiCl8", "space_group": "P2/m", "property": "effective masses", "method": {"name": "r²SCAN+rVV10 without spin–orbit coupling or phonons, as the bare bands' conductivity masses, averaged over each edge's carriers at 300 K", "program": "The DFT code and BoltzTraP2 26.3.1", "known_error": "Without spin–orbit coupling, masses in compounds of Tl, Pb, Bi, Po or At can be far off, and in our tests on two lead chalcogenides were about four times the measured ones or more."}, "notes": ["A carrier's mass is the harmonic mean over directions.", "The distance to the next band is the least at one k-point, among the states within 0.1 eV of the edge.", "Spin–orbit coupling on its heavy atoms can change the masses markedly.", "Coordinates of k are in the reciprocal axes of the conventional cell.", "The remaining notes are on the crystal's structure and ground state.", "Without spin–orbit coupling, the gap in r²SCAN+rVV10 of a compound of Pb, Bi or Po can be far wider than the real one, as it is in PbTe and Bi₂Te₃.", "With spin–orbit coupling a gap in r²SCAN+rVV10 is usually too narrow, so it needn't be nearer the real one than the gap without."], "structure": {"cell": {"a": 6.4, "b": 8.48, "c": 6.601, "beta": 90.06}, "sites": [["Na", "1a", 0, 0, 0], ["Pb", "2l", 0.5, 0.2414, 0.5], ["Bi", "1b", 0, 0.5, 0], ["Cl", "2m", 0.2517, 0, 0.6566], ["Cl", "2n", 0.231, 0.5, 0.6554], ["Cl", "4o", 0.2397, 0.2586, 0.1411]], "relaxed_in": "r²SCAN+rVV10", "starting_structure": "a calculated one from the Alexandria database"}, "values": {"electron_mass_mₑ": 1.4, "electron_masses_by_direction_mₑ": {"at 6° from [10−1]": 0.78, "along b": 2.1, "at 8° from [101]": 2.6}, "electron_density_of_states_mass_mₑ": 2.1, "effective_density_of_conduction_states_at_300_K_per_cm3": 7.9e+19, "conduction_bottom_at": "zone-boundary point k = (0.5, 0, 0)", "distance_to_the_next_conduction_band_eV": 0.01, "hole_mass_mₑ": 1.1, "hole_masses_by_direction_mₑ": {"at 20° from [10−1]": 0.88, "along b": 1.1, "at 22° from [101]": 1.8}, "hole_density_of_states_mass_mₑ": 1.1, "effective_density_of_valence_states_at_300_K_per_cm3": 3.1e+19, "valence_top_at": "zone-boundary point k = (0, 0.5, 0)", "distance_to_the_next_valence_band_eV": 0.43}, "ground_state": {"method": "r²SCAN+rVV10", "program": "dft", "energy_above_hull_meV_per_atom": 46, "magnetic_order": "none"}, "run_times": {"this_property": ["r²SCAN+rVV10 single point with band energies, 6 runs (12 atoms, 36 k-points): from 8 s (bands at 52 k-points) to 27 s (bands at 320 k-points) on 16 vCPUs (Intel Xeon), summing to 1.8 min.", "r²SCAN+rVV10 single point with band energies (12 atoms, 36 k-points, bands at 1 k-point): 15 s on 4 vCPUs (Intel Xeon).", "BoltzTraP2, band interpolation and Boltzmann transport (12 atoms, 5 bands, 734 irreducible k-points): 21 s on 4 vCPUs (Intel Xeon).", "Together these used 30 vCPU-minutes."]}}